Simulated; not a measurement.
{"formula": "BaSr2CrO5", "space_group": "I4/mcm", "property": "effective masses", "method": {"name": "r²SCAN+U without spin–orbit coupling or phonons, as the bare bands' conductivity masses, averaged over each edge's carriers at 300 K", "program": "The DFT code and BoltzTraP2 26.3.1"}, "notes": ["A carrier's mass is the harmonic mean over directions.", "The distance to the next band is the least at one k-point, among the states within 0.1 eV of the edge.", "The moments are held in their order, which a real crystal may have lost at 300 K. Another order, even of nearly the same energy, can halve or double a heavy mass.", "Values are capped at 50 mₑ. A heavier mass is only rough, and the interpolation's noise can make it far too light.", "These masses can depend strongly on the U, and with the same U two codes differed by a quarter in one of our tests. Real carriers in such a crystal may hop as small polarons, which are left out.", "Coordinates of k are in the reciprocal axes of the conventional cell.", "The remaining notes are on the crystal's structure and ground state.", "In our tests on oxides, the gap in r²SCAN with a U missed measured ones by 0.5 eV on average, and was about as often too wide as too narrow.", "r²SCAN+U can choose the wrong magnetic order, or give one to a crystal that really has none."], "caution": "Some of these results are doubtful; see the notes after them.", "values": {"electron_mass_mₑ": 2.9, "electron_masses_by_direction_mₑ": {"in the ab plane": 5.8, "along c": 1.4}, "electron_density_of_states_mass_mₑ": 3.1, "effective_density_of_conduction_states_at_300_K_per_cm3": 1.4e+20, "conduction_bottom_at": "zone-boundary point k = (0, 0, 1)", "distance_to_the_next_conduction_band_of_its_spin_eV": 0.71, "hole_mass_mₑ": 27, "hole_masses_by_direction_mₑ": {"in the ab plane": 20, "along c": "over 50"}, "hole_density_of_states_mass_mₑ": 22, "effective_density_of_valence_states_at_300_K_per_cm3": 2.6e+21, "valence_top_at": "zone-boundary point k = (0.5, 0.5, 0.5)", "distance_to_the_next_valence_band_of_its_spin_eV": 0.0}, "structure": {"cell": {"a": 7.003, "c": 11.361}, "sites": [["Ba", "4a", 0, 0, 0.25], ["Sr", "8h", 0.1812, 0.6812, 0], ["Cr", "4b", 0, 0.5, 0.25], ["O", "4c", 0, 0, 0], ["O", "16l", 0.1371, 0.6371, 0.3493]], "relaxed_in": "r²SCAN+U (U = 1 eV on Cr)", "starting_structure": "a calculated one from the Alexandria database"}, "ground_state": {"method": "r²SCAN+U", "program": "dft", "energy_above_hull_meV_per_atom": 0, "magnetic_order": "antiferromagnetic", "kind_of_order_is_decided_in_this_method": false}, "notes_on_the_results": {"notes": ["Holes, whose edge lies at the zone-boundary point k = (0.5, 0.5, 0.5): 20.1 mₑ in the ab plane and 89 along c, with a harmonic mean of 27.1. Their density-of-states mass, with all bands and valleys, is 22.2 mₑ. At the edge's own wavevector, the next band of its spin lies 0.03 eV lower. Among the states within 0.1 eV of the edge, that vertical distance falls to zero.", "The gap of these bands, 1.84 eV, is well under HSE06's, 3.21, but HSE06 can overstate the gaps of such compounds, so either may be the nearer.", "The remaining notes are on the crystal's structure and ground state.", "The magnetic order is undecided, since the lowest states are too close to rank with confidence.", "The gap depends on the order: in r²SCAN+U and on the same k-points, another state, with a net moment of 2.0 μB per formula unit, has a gap that is 0.34 eV narrower."], "on_the_method": {"known_error": "We have no test on magnets or on bands as narrow as its holes', whose masses depend strongly on the functional and the U, and whose real carriers often hop as small polarons."}}, "run_times": {"this_property": ["r²SCAN+U single point with band energies, 5 runs (18 atoms, 128 k-points, spin-polarised): from 12 s (bands at 27 k-points) to 1.9 min (bands at 320 k-points) on 16 vCPUs (AMD EPYC), summing to 4.7 min.", "r²SCAN+U single point with band energies (18 atoms, 128 k-points, bands at 1 k-point, spin-polarised): 29 s on 4 vCPUs (AMD EPYC).", "BoltzTraP2, band interpolation and Boltzmann transport (18 atoms, 8 bands, 157 irreducible k-points): 6 s on 4 vCPUs (AMD EPYC).", "Together these used 77 vCPU-minutes."]}}